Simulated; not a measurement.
{"formula": "SrBiO3", "space_group": "P2_1/c", "property": "vacancy", "of": {"defect": "O vacancy", "site": ["O", "4e", 0.2344, 0.6932, 0.4476], "charge": 0}, "method": {"name": "r²SCAN supercell, relaxed in a fixed cell", "program": "dft", "known_error": "In 25 pure metals the vacancy's energy was 0.3 eV from the measured one on average and up to 1.1 eV off, and O's in twelve oxides 0.8 eV and up to 1.9; no alloy or metallic compound was checked, and of magnetic compounds only two oxides, whose O vacancies were 0.3 and 0.9 eV too high."}, "notes": ["It is in a supercell of 80 atoms that repeats every 11.9 Å.", "In the compound the chemical potential of O is at most its element's, and wherever it is lower, the vacancy costs less by as much.", "Only the neutral defect was calculated, though in a crystal with a gap a charged one may cost less.", "An element's sites are numbered in the order in which the structure lists them.", "The values leave out spin–orbit coupling.", "The remaining notes are on the crystal's structure and ground state.", "With spin–orbit coupling a gap in r²SCAN is usually too narrow, so it needn't be nearer the real one than the gap without."], "caution": "The crystal's structure or ground state is in some doubt; see the notes after the results.", "structure": {"cell": {"a": 5.948, "b": 6.128, "c": 10.362, "beta": 124.94}, "sites": [["Sr", "4e", 0.2365, 0.0502, 0.7507], ["Bi", "2a", 0, 0, 0], ["Bi", "2d", 0.5, 0, 0.5], ["O", "4e", 0.1298, 0.2154, 0.4413], ["O", "4e", 0.2344, 0.6932, 0.4476], ["O", "4e", 0.3419, 0.0417, 0.2376]], "relaxed_in": "r²SCAN", "starting_structure": "a measured one from the Crystallography Open Database"}, "values": {"formation_energy_with_its_atom_put_in_its_element_eV": 1.78, "element_as": "O₂ molecules", "change_of_net_moment_muB": 0.0}, "ground_state": {"method": "r²SCAN", "program": "dft", "energy_above_hull_meV_per_atom": 0, "magnetic_order": "none"}, "notes_on_the_results": {"notes": ["Of the sites that DFT relaxed, the cheapest is O2. With no atom moved, it would take 3.11 eV in a run without spin, and perhaps less with spin.", "Relaxing moves the nearest atoms: 2 Bi by between 0.14 Å inwards and 0.05 Å outwards; 1 Sr by 0.17 Å outwards.", "The crystal's gap in r²SCAN is 0.72 eV, and the vacancy leaves no level deep in it, and no free electrons or holes. Its filled levels lie in the valence band or near it, so any electrons that it frees have gone there.", "A learned potential (PET-OMat) gave DFT its first guesses, and found no other low minimum by pushing the atoms around this vacancy. From the undistorted crystal, DFT reached the same energy. Also relaxed: O3, 0.09 eV higher (its largest move is O's 0.32 Å); O1, 0.10 eV higher (its largest move is O's 0.40 Å).", "The remaining notes are on the crystal's structure and ground state.", "Learned potentials relaxed some other structures of this formula and put them higher, and DFT didn't calculate them, so one may still be lower.", "At its size, the gap in r²SCAN is typically 20 to 40% too narrow, by our tests, and can be under half the real one."]}, "run_times": {"this_property": ["The learned potential PET-OMat, relaxations of a supercell with a vacancy (79 atoms, 3 defect positions): 64 s on 16 vCPUs (AMD EPYC).", "r²SCAN relaxation in a fixed cell, 7 runs (2×2×2 k-mesh): from 5.3 min (80 atoms, 5 steps) to 16 min (79 atoms, 14 steps) on 16 vCPUs, summing to 65 min.", "r²SCAN single point, 19 runs: from 13 s (20 atoms, 144 k-points) to 6.5 min (79 atoms, 36 k-points) on 16 vCPUs, summing to 45 min.", "r²SCAN single point (20 atoms, 32 k-points): 18 s on 4 vCPUs (Intel Xeon).", "Together these used 30 vCPU-hours.", "Its runs, timed or not, include those on the perfect crystal, but not any shared ones behind its element's energy."]}}